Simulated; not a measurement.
{"formula": "MgNi4Si6", "space_group": "I-42m", "property": "optical response and colour of a metal", "method": {"name": "r²SCAN", "program": "dft", "known_error": "In our tests on 21 metals, its reflectance near 633 nm missed the measured one by 4 percentage points in the median, but by 19 to 28 in copper, TiN and AuAl₂, and in an earlier test by 38 in VN."}, "notes": ["The spectrum is that of independent particles, without local fields or spin–orbit coupling. The free electrons' damping isn't calculated, but taken as 0.1 eV. The transitions between bands are smeared by 0.1 eV, and their lifetimes, which would smooth peaks and dips, are left out.", "A reflectance is a flat surface's at normal incidence, and the colour is that of its mirror reflection in daylight. They and ε are means over polarisations. The film is free-standing and has that mean ε, and the sunlight is AM1.5G. The sphere is far smaller than the wavelength, and a value for a range is a mean over photon energy. The dip is the lowest clear local minimum from 390 to 750 nm, and its place is only rough.", "The lowest plasmon is taken as the first energy at which ε₁ rises through zero with an ε₂ under 2, or under 5 if that zero is sharp. The strongest peak of energy loss can lie far higher. Over 8 eV ε₁ often grazes zero, so the plasmon can be many eV wide, and another zero could have counted. Its energy hasn't been tested against measurement."], "structure": {"cell": {"a": 5.999, "c": 8.314}, "sites": [["Mg", "2a", 0, 0, 0], ["Ni", "8i", 0.194, 0.194, 0.4243], ["Si", "4c", 0, 0.5, 0], ["Si", "8i", 0.1509, 0.1509, 0.7063]], "relaxed_in": "r²SCAN", "starting_structure": "a guess, made by putting other elements into a known structure and scaling its cell"}, "values": {"unscreened_plasma_energy_of_free_electrons_eV": 4.28, "least_unscreened_plasma_energy_over_polarisations_eV": 3.12, "polarisation_of_plasmon_and_onset": "across c", "lowest_plasmon_eV": 19.55, "interband_onset_eV": null, "reflectance_percent": {"450 nm": 50, "550 nm": 44, "633 nm": 45, "650 nm": 45}, "permittivity_at_633_nm": {"ε1": 2.1, "ε2": 12}, "dip_in_reflectance": {"wavelength_nm": 570, "reflectance_percent": 43}, "interband_ε2": {"0.5 eV": 60, "0.75 eV": 82, "1 eV": 40, "1.25 eV": 26, "1.5 eV": 16, "2 eV": 12, "3 eV": 18, "5 eV": 10}, "colour_CIELAB": {"L*": 72, "a*": 2, "b*": -6, "C*": 6}, "sunlight_absorbed_by_an_opaque_piece_percent": 42, "daylight_through_a_10_nm_film_percent": 31, "width_of_hyperbolic_range_eV": 0.0, "absorption_of_a_small_sphere_in_water_um2_per_um3": {"400 to 700 nm": 13, "700 to 1350 nm": 6.5}, "mean_interband_ε2_from_800_to_2500_nm": 44}, "ground_state": {"method": "r²SCAN", "program": "dft", "energy_above_hull_meV_per_atom": 154, "magnetic_order": "none"}, "notes_on_the_results": {"notes": ["The free electrons' plasma energy is 4.28 eV (4.8 across c and 3.1 along c). The plasmon is given for light polarised across c, where the crystal conducts best. That polarisation's ε₁ first rises through zero at 2.03 eV, but with an ε₂ of 14 that is too damped to count as a plasmon. The lowest zero that is sharp, or has little loss, is the plasmon at 19.55 eV.", "Up to 8 eV, the mean ε₂ of the transitions between bands has local peaks of 83 at 0.8 eV and 18 at 2.9 eV. For light polarised across c, the ε₂ of the transitions between bands is already over 1 at 0.3 eV, the lowest energy that is looked at, so no onset is given. A clear window, in which it stays under 1 just above the plasmon, is looked for only where the plasmon lies under 5 eV.", "At 633 nm, by axis, ε is −1.1 + 14i across c and 8.5 + 8.7i along c. Depending on the polarisation, it reflects 50% across c and 34% along c, a contrast of 15 points by the unrounded values.", "Between 0.5 and 5 eV, a small sphere of it in water absorbs with its most prominent peak at 1.70 eV, where its cross-section for each volume is 14 μm² per μm³ and ε is 1.6 + 9.1i for the polarisation that absorbs most. By 5 eV that cross-section has risen further, to 52. The sphere's plasmon needs ε₁ near −3.5 and a small ε₂.", "From 2.87 eV to 3.78 eV, ε₁ is negative for one polarisation and positive for another, and that is the widest of several such stretches. But to count as hyperbolic it has to be larger in size than ε₂ in both, and no such range is 0.05 eV wide. Within that stretch it comes nearest at 3.62 eV, where ε is −1.7 + 15i across c and 2.2 + 20i along c."]}, "run_times": {"this_property": ["r²SCAN single point with independent-particle optics (11 atoms, 384 k-points, 192-point k-mesh for the optics, 121 bands, k·p interpolation between the k-points): 78 s on 4 vCPUs (AMD EPYC)."]}}